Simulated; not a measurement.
{"formula": "SrHfGe2O7", "space_group": "C2", "property": "orbital make-up of the electronic states", "method": {"name": "r²SCAN, with Löwdin's projections of the states", "program": "our DFT code", "known_error": "In our tests on 61 crystals, our DFT code and VASP agreed within 0.05 eV on a centre and 1 point on a share nine times in ten, but another choice of orbitals often changes a share by 10 to 60% of itself, and typically moves a centre by 0.1 eV, or by 0.3 for an early metal's d and 0.7 for a metal's p."}, "notes": ["Our DFT code projects the states on free atoms' orbitals, made orthogonal by Löwdin's method, and our own script averages over energy, so counts and shares are approximate.", "A shell's centre is the mean energy of the middle 80% of its filled states, over all its element's atoms, and its marks are the means around their 10% and 90% points. Its count includes its share of the bonds, so a formally empty shell has one too.", "What a shell has below the lowest energy that is counted, as in the 2s bands of N, O and F, is left out, so its count can be short.", "Energies are from the valence-band top, and states are counted down to −12 eV, or −17 for Ge 4s. A shell may have gaps between its marks, so its centre is a mean and needn't be a level. Weight in a distant band can pull a mark far out, and the centre too.", "The shares of the highest filled and the lowest empty state are means over any states that are degenerate with them. Those within 0.3 eV can differ, since a flatter band nearby can outweigh that state.", "The empty d shell of Sr is projected on for the shares, and not for the counts.", "The d shell of Sr is wide enough to take in part of the neighbours' states, so its weight in the filled states can be too high.", "These states are calculated without spin–orbit coupling, which would split Hf 5d.", "The remaining notes are on the crystal's structure and ground state.", "The gap in r²SCAN is typically 20 to 30% too narrow, by our tests."], "caution": "Some of these results are doubtful; see the notes after them.", "values": {"filled_shells": {"Hf 5d": {"electrons_per_atom": 1.7, "centre_eV": -2.88, "lower_mark_eV": -5.1, "upper_mark_eV": -1.2}, "Ge 4s": {"electrons_per_atom": 0.5, "centre_eV": -6.87, "lower_mark_eV": -7.7, "upper_mark_eV": -5.4}, "Ge 4p": {"electrons_per_atom": 1.0, "centre_eV": -3.77, "lower_mark_eV": -5.1, "upper_mark_eV": -2.1}, "O 2p": {"electrons_per_atom": 5.1, "centre_eV": -1.99, "lower_mark_eV": -4.9, "upper_mark_eV": -0.4}}, "shares_within_0.3_eV_of_the_valence_band_top_percent": {"O 2p": 96, "Sr 4d": 1, "Ge 4p": 1, "the rest": 2}, "shares_within_0.3_eV_of_the_conduction_band_bottom_percent": {"Ge 4s": 20, "O 2p": 12, "Ge 4p": 2, "Sr 4d": 1, "Hf 5d": 1, "the rest": 64}, "shares_of_the_highest_filled_state_percent": {"O 2p": 98, "the rest": 1}, "shares_of_the_lowest_empty_state_percent": {"Ge 4s": 19, "O 2p": 9, "Ge 4p": 2, "Sr 4d": 1, "Hf 5d": 1, "the rest": 68}}, "structure": {"cell": {"a": 7.2, "b": 8.835, "c": 4.846, "beta": 100.15}, "sites": [["Sr", "2a", 0, 0, 0], ["Hf", "2a", 0, 0.5949, 0], ["Ge", "4c", 0.2165, 0.2713, 0.4275], ["O", "2b", 0, 0.1935, 0.5], ["O", "4c", 0.1224, 0.7771, 0.2628], ["O", "4c", 0.1758, 0.439, 0.235], ["O", "4c", 0.2169, 0.6284, 0.7846]], "relaxed_in": "r²SCAN", "starting_structure": "a calculated one from the Open Quantum Materials Database"}, "ground_state": {"method": "r²SCAN", "program": "our DFT code", "energy_above_hull_meV_per_atom": 10, "magnetic_order": "none"}, "notes_on_the_results": {"notes": ["The rest of the states lies in shells that aren't named, such as most elements' outer s, or in no orbital, as between the atoms. At the conduction-band bottom it is so large that the named shells are a poor description. Most metals' empty p shells aren't projected on, so their neighbours' counts and shares take in part of that weight."]}, "run_times": {"this_property": ["Our DFT code, r²SCAN single point with density of states, 2 runs (11 atoms, 150 k-points, 1,200-point k-mesh for the density of states): 33 to 38 s each on 16 vCPUs (AMD EPYC).", "Of these, the runs added for the analysis of the shells (methods run: r²SCAN) used 10 vCPU-minutes.", "Of these, the runs added for the analysis of the band edges (methods run: r²SCAN) used 8.8 vCPU-minutes.", "A calculation may also rest on runs that weren't added for it."]}}